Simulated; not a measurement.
{"formula": "KTaMoO6", "space_group": "P3", "property": "refractive index and optical absorption", "method": {"name": "r²SCAN by independent particles, moved to HSE06's gap, without excitons, local fields, phonons or spin–orbit coupling", "program": "dft", "known_error": "In our tests on 54 crystals with direct gaps over 1.2 eV, it missed the refractive index measured below the gap by 3% on average, while Abbe numbers were about a quarter too high, and absorption near the edge was often only half the measured."}, "notes": ["The onsets share the error of HSE06's gap. In our tests on 35 oxides of early transition metals to which it gave over 4 eV, HSE06's gap was always wider than the measured one, mostly an edge of absorption, by 1.0 eV on average.", "Coordinates of k are in the reciprocal axes of the conventional cell.", "The remaining notes are on the crystal's structure and ground state.", "In a wide-gap oxide of Ti, V, Nb, Ta, Mo or W, the gap in r²SCAN is typically 0 to 15% below the measured edge of absorption, by our tests."], "structure": {"cell": {"a": 5.268, "c": 5.83}, "sites": [["K", "1a", 0, 0, 0], ["Ta", "1b", "1/3", "2/3", 0.4484], ["Mo", "1c", "2/3", "1/3", 0.5342], ["O", "3d", 0.3979, 0.003, 0.6817], ["O", "3d", 0.4032, 0.3875, 0.3045]], "relaxed_in": "r²SCAN", "starting_structure": "a calculated one from the Alexandria database"}, "values": {"refractive_index_at_long_wavelengths": 1.98, "electronic_permittivity": 3.92, "refractive_index_at_589_nm": 2.04, "refractive_index_at_589_nm_by_polarisation": {"across c": 2.12, "along c": 1.86}, "birefringence_at_long_wavelengths": 0.232, "birefringence_at_589_nm": 0.262, "abbe_number": 23, "onset_of_direct_absorption_at_1_per_μm_eV": 4.66, "onset_above_band_gap_eV": 0.0, "onset_of_direct_absorption_at_10_per_μm_eV": 4.72, "direct_absorption_at_589_nm_per_μm": 0, "efficiency_of_an_ideal_solar_cell_0.5_μm_thick_by_direct_absorption_percent": 0.0}, "ground_state": {"method": "r²SCAN", "program": "dft", "energy_above_hull_meV_per_atom": 70, "magnetic_order": "none"}, "notes_on_the_results": {"notes": ["Every transition is moved up by 1.06 eV, which makes the least direct gap 4.66 eV, as in HSE06. That is also its band gap.", "The transition across r²SCAN's least direct gap, at a point near k = (0.31, 0.34, 0.14), is weak: its Kane energy 2|p|²/m is 0.23 eV, as a mean over polarisations (0.34 across c and 0.00 along c). The first transition at that point whose mean Kane energy is 1 eV or more lies 0.73 eV higher. But absorption is strong just above that gap, so the transition across the least direct gap doesn't describe the edge.", "The polarisations' onsets lie close together: their spread, from where one reaches 1 per μm to where all do, is 0.04 eV.", "Up to 12 eV, the mean ε₂, smoothed by 0.1 eV, has 6 peaks, of which the lowest in energy and the most prominent are 5.6 at 5.3 eV, 4.2 at 8.0 eV, 5.4 at 9.2 eV and 4.3 at 11.4 eV."]}, "run_times": {"this_property": ["HSE06 single point with band energies (9 atoms, 4×4×4 k-mesh, bands at 5 k-points): 20 s on 16 vCPUs (Intel Xeon).", "r²SCAN single point with independent-particle optics (9 atoms, 135 k-points, 76 bands, k·p interpolation between the k-points): 52 s on 4 vCPUs (Intel Xeon).", "r²SCAN single point with independent-particle optics (9 atoms, 135 k-points, 1 k-point for the optics, 27 empty bands): 26 s on 4 vCPUs (Intel Xeon).", "Together these used 11 vCPU-minutes."]}}